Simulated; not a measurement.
{"formula": "Sc2Ir5InSi2", "space_group": "P4/mbm", "property": "Bader charges", "method": {"name": "r²SCAN, with Bader's analysis of the density", "program": "our DFT code", "known_error": "In our tests on over 100 crystals, our DFT code's and VASP's mean charges of an element differed by 0.01 e in the median, and by about 0.3 e at most, in perchlorates, where our DFT code's match a calculation with all the electrons."}, "notes": ["Sites are numbered by element in the order of the structure's list, and are given only where an element's atoms differ by 0.05 e or more.", "A Bader charge is not an oxidation state: in a salt it's usually smaller, and in an alloy it also counts how the atoms share the space.", "Our own script averages the atoms' charges, and gives any maximum of the density on a bond between two like atoms of a non-metal or metalloid to those atoms.", "Electrons between the atoms, as in an electride, count as an atom's unless the density has a maximum there.", "The values leave out spin–orbit coupling."], "values": {"mean_charges_e": {"Sc": 1.73, "Ir": -1.39, "In": 0.73, "Si": 1.37}, "charges_of_unlike_sites_e": {"Ir1": -1.5, "Ir2": -1.36}, "mean_basin_volumes_Å3": {"Sc": 10.1, "Ir": 21.2, "In": 14.7, "Si": 8.1}}, "structure": {"cell": {"a": 9.476, "c": 3.502}, "sites": [["Sc", "4g", 0.1741, 0.6741, 0], ["Ir", "2c", 0, 0.5, 0.5], ["Ir", "8j", 0.0709, 0.2139, 0.5], ["In", "2a", 0, 0, 0], ["Si", "4g", 0.3754, 0.8754, 0]], "relaxed_in": "r²SCAN", "starting_structure": "a calculated one from the Alexandria database"}, "ground_state": {"method": "r²SCAN", "program": "our DFT code", "energy_above_hull_meV_per_atom": 9, "magnetic_order": "none"}, "run_times": {"this_property": ["Our DFT code, r²SCAN single point with Bader charges (20 atoms, 288 k-points): 29 s on 16 vCPUs (AMD EPYC)."]}}